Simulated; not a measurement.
{"formula": "Sr3ZnON2", "space_group": "P4/mmm", "property": "phonon spectrum", "method": {"name": "harmonic phonons by finite displacements in r²SCAN", "program": "The DFT code for the forces and phonopy 4.13 for the interpolation, with our own scripts for the force constants and sums", "known_error": "In our tests of r²SCAN on insulators without moments, the highest optical frequency at Γ, without any longitudinal shift, was typically 1.3% from the measured one (91 crystals) and the entropy at 298 K 1.2% (62), with nine in ten within about 6 and 4%, but one soft polar mode was 30% too low."}, "notes": ["The force constants are from frozen waves at 7 distinct wavevectors, on a superlattice that is at least 10 Å across.", "The LO–TO splitting is from Born charges and ε∞ found by perturbation theory with r²SCAN.", "The optical frequencies at Γ are without the shift of the longitudinal modes.", "The sums over the modes are given whether or not the crystal survives to each temperature, and leave out anharmonicity and thermal expansion.", "An instability between the calculated wavevectors could be missed, as could a weak one to a uniform strain.", "The Debye temperature is that of a Debye spectrum with the same mean frequency, and can lie far from the usual one, which rests on the sound waves.", "The dispersion's lines are in the reciprocal axes of the conventional cell, and run from Γ up to the wave that doubles the primitive cell. A point with * is interpolated, which is least sure for the lowest branches, and can make a real mode imaginary. At ζ = 0 the longitudinal modes have their shift for that direction.", "The remaining notes are on the crystal's structure and ground state.", "The gap in r²SCAN is typically 20 to 30% too narrow, by our tests."], "structure": {"cell": {"a": 3.802, "c": 8.908}, "sites": [["Sr", "1a", 0, 0, 0], ["Sr", "2h", 0.5, 0.5, 0.2751], ["Zn", "1b", 0, 0, 0.5], ["O", "1c", 0.5, 0.5, 0], ["N", "2g", 0, 0, 0.2952]], "relaxed_in": "r²SCAN", "starting_structure": "a calculated one, made by putting other elements into a structure from the Materials Project or the Crystallography Open Database and relaxing it with the learned potential PET-OMat"}, "values": {"has_imaginary_modes": false, "highest_frequency_cm-1": 747, "optical_frequencies_at_gamma_cm-1": [87, 87, 102, 102, 148, 148, 148, 170, 170, 175, 186, 224, 224, 280, 280, 385, 664, 680], "highest_longitudinal_frequency_at_gamma_cm-1": 744, "frequencies_at_zone_boundary_cm-1": {"Z": [39, 39, 61, 61, 103, 113, 113, 114, 148, 148, 169, 169, 183, 222, 223, 223, 280, 280, 462, 663, 747], "R": [87, 100, 107, 109, 114, 114, 128, 131, 163, 172, 195, 210, 211, 257, 308, 322, 347, 387, 429, 627, 677], "X": [87, 107, 110, 110, 113, 118, 126, 131, 138, 179, 190, 208, 210, 258, 308, 331, 332, 407, 419, 641, 651], "M": [94, 103, 103, 109, 129, 129, 136, 159, 160, 160, 167, 167, 248, 248, 297, 297, 335, 335, 369, 623, 638], "A": [117, 117, 118, 118, 128, 136, 140, 141, 156, 156, 169, 169, 242, 242, 303, 303, 332, 332, 373, 607, 661]}, "dispersion_cm-1": {"(ζ, 0, 0)": {"ζ = 0": [0, 0, 0, 87, 87, 102, 109, 147, 148, 149, 170, 175, 186, 209, 224, 224, 280, 385, 411, 664, 680], "ζ = 1/8*": [26, 33, 58, 92, 102, 102, 114, 147, 149, 154, 176, 176, 181, 230, 231, 249, 285, 388, 411, 661, 676], "ζ = 1/4*": [57, 61, 100, 104, 104, 115, 116, 142, 160, 161, 172, 188, 190, 245, 276, 293, 296, 398, 410, 652, 667], "ζ = 3/8*": [80, 89, 107, 108, 110, 117, 131, 135, 146, 173, 184, 202, 204, 255, 305, 316, 322, 408, 412, 644, 656], "ζ = 1/2": [87, 107, 110, 110, 113, 118, 126, 131, 138, 179, 190, 208, 210, 258, 308, 331, 332, 407, 419, 641, 651]}, "(ζ, ζ, 0)": {"ζ = 0": [0, 0, 0, 87, 87, 102, 109, 147, 148, 149, 170, 175, 186, 209, 224, 224, 280, 385, 411, 664, 680], "ζ = 1/8*": [37, 46, 78, 103, 106, 109, 110, 151, 151, 152, 177, 177, 185, 238, 246, 266, 291, 391, 408, 657, 673], "ζ = 1/4*": [73, 80, 106, 116, 121, 127, 134, 148, 150, 157, 166, 181, 216, 268, 285, 309, 312, 391, 397, 643, 658], "ζ = 3/8*": [96, 97, 113, 119, 121, 127, 128, 154, 162, 164, 166, 171, 240, 269, 290, 310, 329, 356, 381, 629, 644], "ζ = 1/2": [94, 103, 103, 109, 129, 129, 136, 159, 160, 160, 167, 167, 248, 248, 297, 297, 335, 335, 369, 623, 638]}, "(0, 0, ζ)": {"ζ = 0": [0, 0, 0, 87, 87, 102, 102, 148, 148, 170, 170, 175, 178, 200, 224, 224, 280, 280, 466, 664, 744], "ζ = 1/8*": [12, 12, 30, 83, 83, 105, 105, 148, 148, 165, 170, 170, 180, 206, 224, 224, 280, 280, 466, 664, 744], "ζ = 1/4*": [24, 24, 58, 75, 75, 109, 109, 148, 148, 149, 170, 170, 182, 214, 223, 223, 280, 280, 464, 664, 745], "ζ = 3/8*": [34, 34, 66, 66, 84, 112, 112, 130, 148, 148, 169, 169, 182, 220, 223, 223, 280, 280, 463, 664, 746], "ζ = 1/2": [39, 39, 61, 61, 103, 113, 113, 114, 148, 148, 169, 169, 183, 222, 223, 223, 280, 280, 462, 663, 747]}}, "density_of_states": {"bin_width_cm-1": 40, "percent_of_modes": [0, 4, 21, 20, 13, 5, 6, 9, 6, 4, 3, 0, 0, 0, 0, 3, 5, 1, 0]}, "mean_frequency_cm-1": 239, "mean_frequency_by_element_cm-1": {"Sr": 136, "Zn": 185, "O": 281, "N": 400}, "debye_temperature_of_the_mean_frequency_K": 459, "widest_gap_cm-1": 141, "branch_groups": [{"branches": 19, "range_cm-1": [0, 466], "kinetic_energy_percent": {"Sr": 47, "N": 23, "O": 16, "Zn": 14}}, {"branches": 2, "range_cm-1": [607, 747], "kinetic_energy_percent": {"N": 86, "Zn": 13}}], "zero_point_energy_meV_per_atom": 44.5, "vibrational_free_energy_meV_per_atom": {"50 K": 44, "100 K": 41, "200 K": 26, "298 K": 2, "600 K": -114, "1000 K": -326}, "vibrational_entropy_J_per_K_mol_atoms": {"50 K": 2.3, "100 K": 8.6, "200 K": 19.9, "298 K": 28.1, "600 K": 44.3, "1000 K": 56.7}, "isochoric_heat_capacity_J_per_K_mol_atoms": {"50 K": 5.5, "100 K": 12.9, "200 K": 19.3, "298 K": 21.8, "600 K": 24.0, "1000 K": 24.6}, "isochoric_specific_heat_at_298_K_J_per_g_K": 0.409, "mean_on_site_force_constant_N_per_m": {"Sr": 109, "Zn": 229, "O": 83, "N": 157}, "rms_displacement_along_one_axis_at_298_K_Å": {"Sr": 0.083, "Zn": 0.087, "O": 0.102, "N": 0.092}, "rms_displacement_along_one_axis_at_0_K_Å": {"Sr": 0.04, "Zn": 0.044, "O": 0.066, "N": 0.062}, "rms_displacement_by_axis_at_298_K_Å": {"Sr": {"c": 0.081, "perpendicular to c": 0.085}, "Zn": {"c": 0.079, "perpendicular to c": 0.091}, "O": {"c": 0.084, "perpendicular to c": 0.109}, "N": {"c": 0.087, "perpendicular to c": 0.094}}}, "ground_state": {"method": "r²SCAN", "program": "dft", "energy_above_hull_meV_per_atom": 10, "magnetic_order": "none"}, "notes_on_the_results": {"notes": ["The zone's boundary is listed only where a wave doubles the cell. The softest mode there has 87% of its kinetic energy on Sr, and moves the atoms mostly perpendicular to c. Sr moves furthest."]}, "run_times": {"this_property": ["r²SCAN single point, 11 runs (7 atoms, 256 k-points): 11 to 24 s each on 4 vCPUs (AMD EPYC), summing to 4.0 min.", "r²SCAN single point, 24 runs: from 10 s (14 atoms, 128 k-points) to 35 s (28 atoms, 64 k-points) on 16 vCPUs, summing to 7.1 min.", "r²SCAN DFPT permittivity and Born charges with their ground state (7 atoms, 192 k-points, further k-points of its own for the field's response): 14 s on 16 vCPUs (AMD EPYC).", "phonopy, phonon spectrum and thermal properties from given force constants (7 atoms): 2 s on 4 vCPUs (AMD EPYC).", "phonopy, phonon density of states from given force constants (7 atoms): 2 s on 4 vCPUs (AMD EPYC).", "phonopy, phonon dispersion from given force constants (7 atoms): 1 s on 4 vCPUs (AMD EPYC).", "Together these used 2.2 vCPU-hours."]}}